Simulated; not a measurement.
{"formula": "C15H14INO", "space_group": "P2_1", "property": "spin–orbit splittings at the band edges", "method": {"name": "r²SCAN with spin–orbit coupling", "program": "dft", "known_error": "In our tests on 11 semiconductors with no atom heavier than tellurium, r²SCAN's split-off energies were typically 5% under the measured ones (in Carrier and Wei, arXiv:cond-mat/0403409), while its gaps are usually too narrow, and its spin splittings have had only one test against measurement (Sakano et al., arXiv:1205.3005)."}, "notes": ["The bands, and so the gap, were made self-consistent with spin–orbit coupling, with no atom moved.", "Coordinates of k are in the reciprocal axes of the conventional cell.", "The remaining notes are on the crystal's structure and ground state.", "In a crystal of molecules, the gap in r²SCAN+rVV10 was typically 35 to 45% narrower than by G₀W₀ in our tests."], "structure": {"cell": {"a": 6.088, "b": 11.361, "c": 9.257, "beta": 101.96}, "sites": [["C", "2a", 0.0111, 0, 0.0385], ["C", "2a", 0.0319, 0.6773, 0.6214], ["C", "2a", 0.0628, 0.1104, 0.5014], ["C", "2a", 0.0852, 0.2726, 0.3331], ["C", "2a", 0.18, 0.627, 0.1697], ["C", "2a", 0.1896, 0.5302, 0.0788], ["C", "2a", 0.2371, 0.8397, 0.3871], ["C", "2a", 0.278, 0.1412, 0.579], ["C", "2a", 0.2959, 0.3049, 0.4101], ["C", "2a", 0.3614, 0.5599, 0.6725], ["C", "2a", 0.367, 0.6563, 0.278], ["C", "2a", 0.3923, 0.238, 0.5328], ["C", "2a", 0.3911, 0.465, 0.0998], ["C", "2a", 0.4207, 0.9935, 0.7936], ["C", "2a", 0.4314, 0.0898, 0.7019], ["H", "2a", 0.0256, 0.5366, 0.4628], ["H", "2a", 0.007, 0.3192, 0.2335], ["H", "2a", 0.0275, 0.5089, 0.8518], ["H", "2a", 0.0657, 0.9091, 0.0287], ["H", "2a", 0.0272, 0.6788, 0.1537], ["H", "2a", 0.0661, 0.8094, 0.3442], ["H", "2a", 0.151, 0.0585, 0.0324], ["H", "2a", 0.2494, 0.866, 0.5017], ["H", "2a", 0.2729, 0.478, 0.686], ["H", "2a", 0.2697, 0.9406, 0.7799], ["H", "2a", 0.2713, 0.916, 0.3233], ["H", "2a", 0.3915, 0.5641, 0.5602], ["H", "2a", 0.3838, 0.3778, 0.3722], ["H", "2a", 0.521, 0.5622, 0.7515], ["O", "2a", 0.2404, 0.6595, 0.7057], ["N", "2a", 0.3936, 0.7455, 0.3803], ["I", "2a", 0.4143, 0.3142, 0.971]], "relaxed_in": "r²SCAN+rVV10", "starting_structure": "a measured one from the Crystallography Open Database"}, "values": {"r²SCAN_gap_without_the_coupling_eV": 2.82, "r²SCAN_gap_with_the_coupling_eV": 2.81, "valence_top_at": "near k = (0.42, 0, 0.33)", "conduction_bottom_at": "near k = (0.37, 0, −0.12)", "valence_spin_splitting_meV": 5, "valence_spin_splitting_coefficient_α_eV_Å": "under 0.05", "conduction_spin_splitting_meV": 4}, "ground_state": {"method": "r²SCAN+rVV10", "program": "dft", "energy_above_hull_meV_per_atom": 204, "magnetic_order": "none"}, "notes_on_the_results": {"notes": ["Without the coupling, neither edge is a threefold level that lies clear of the other bands, so no split-off energy is given.", "Spins at the valence edge: the band's two branches lie 5.3 meV apart. The edge lies 0.159 Å⁻¹ from the zone-boundary point k = (0.5, 0, −0.5), where time reversal makes them meet, and 4.3 meV higher than the band there. Near that point they have no splitting that is linear in k, or one with a coefficient under 0.05 eV Å. The fit gives about 0.030, which is too small to be resolved here.", "Spins at the conduction edge: the band's two branches lie 3.5 meV apart. The edge lies 0.172 Å⁻¹ from the zone-boundary point k = (0.5, 0, 0), where time reversal makes them meet, and 16 meV lower than the band there. That is more than the splitting, so the edge has been moved by something else, and no linear coefficient describes it.", "The remaining notes are on the crystal's structure and ground state.", "Its volume ends 7% smaller than in the measured structure from which it began. The calculation leaves out thermal and zero-point expansion."]}, "run_times": {"this_property": ["r²SCAN single point, 2 runs (64 atoms): 27 s (20 k-points) and 61 s (72 k-points) on 16 vCPUs (Intel Xeon).", "r²SCAN single point with band energies, 3 runs (64 atoms, 20 k-points): from 15 s (bands at 11 k-points) to 40 s (bands at 65 k-points) on 16 vCPUs, summing to 94 s.", "r²SCAN+SOC single point with band energies (64 atoms, 20 k-points, with a search for the band edges over many further k-points): 1.7 min on 16 vCPUs (AMD EPYC).", "Together these used 75 vCPU-minutes."]}}